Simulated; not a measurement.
{"formula": "Nb4B3C2", "space_group": "Cmcm", "property": "Seebeck coefficient against doping and temperature", "of": {"carriers": "electrons"}, "method": {"name": "Boltzmann equation at a constant relaxation time, on HSE06's bands with spin–orbit coupling, as our own script fitted them to its levels and r²SCAN's", "program": "The DFT code and BoltzTraP2 26.3.1", "known_error": "In our tests on five undoped semimetals at 300 K, it had the wrong sign in two, and missed the measured coefficients by 8 to 79 μV/K, while it gave another, Fe₂VAl, a false gap of about 1 eV. In later tests with the DFT code on ScAs and WSi₂, whose bands overlap by over 1 eV, it had the right signs, and missed their small coefficients by up to 7 μV/K. Our only test on a doped crystal whose bands overlap by over 0.1 eV in r²SCAN was Cu₃SbSe₄, which is really a semiconductor, and there it missed measured coefficients by up to 370 μV/K."}, "notes": ["Each mass is that of one parabolic band with as many electrons and the same conductivity or Seebeck coefficient. Those are of the electrons alone, and count the undoped crystal's own among them.", "The values without an axis are for grains of all orientations side by side.", "While one sign of carrier conducts, the coefficient depends on how the relaxation time changes with energy, and not on its length. The second set of values has scattering in proportion to the density of states, which in doped crystals missed measurements by more, nearly always falling short, and sometimes had the wrong sign. Among undoped semimetals it had the measured sign in CoSi, NbP, NbAs, TaAs and ScAs, but on r²SCAN's bands not in Fe₂VAl.", "Doping only moves the Fermi level in the static crystal's bands, which is crude at 10²¹ per cm³. Phonon drag and polarons are left out, and whether the crystal can be so doped or so heated isn't calculated."], "caution": "Some of these results are doubtful; see the notes after them.", "structure": {"cell": {"a": 3.24, "b": 37.634, "c": 3.141}, "sites": [["Nb", "4c", 0, 0.0358, 0.25], ["Nb", "4c", 0, 0.6618, 0.25], ["Nb", "4c", 0, 0.7807, 0.25], ["Nb", "4c", 0, 0.8946, 0.25], ["B", "4c", 0, 0.4398, 0.25], ["B", "4c", 0, 0.4882, 0.25], ["B", "4c", 0, 0.5856, 0.25], ["C", "4c", 0, 0.7201, 0.25], ["C", "4c", 0, 0.8382, 0.25]], "relaxed_in": "r²SCAN", "starting_structure": "a measured one from the Crystallography Open Database"}, "values": {"seebeck_coefficient_microvolt_per_K": null}, "ground_state": {"method": "r²SCAN", "program": "dft", "energy_above_hull_meV_per_atom": 0, "magnetic_order": "none"}, "notes_on_the_results": {"notes": ["The interpolation misses further points by about 15 meV and puts a band edge 59 meV beyond every calculated level, which is more than our check allows. So the figures are only a guide, and aren't counted as this crystal's values.", "The bands are r²SCAN's, corrected by a fit to HSE06's own levels at 54 k-points. Near the edges the fit misses a point that is left out of it by about 8 meV, on average.", "The bands have an overlap of 2.75 eV, against an overlap of 2.34 eV in r²SCAN with spin–orbit coupling. A narrow gap or an overlap can change much with the method, and these results with it. HSE06 was made self-consistent on a thin k-mesh, which can widen a narrow gap by about 0.05 eV.", "Within 0.3 eV of their bottom, the conduction bands have minima at a point near k = (0, 0, 0.06) (2 valleys), at a point near k = (0.07, 1, 0.17) (4 valleys, 0.25 eV higher), at a point near k = (0, 0.27, 0.14) (2 valleys, 0.27 eV higher), at a point near k = (0, 1, 0.14) (2 valleys, 0.28 eV higher) and further off at other points. Here k is in the reciprocal axes of the conventional cell. Valleys with a barrier of under 15 meV between them count as one.", "BoltzTraP2 interpolated the bands from 823 k-points that symmetry leaves distinct, and misses further points in and around the overlap by about 15 meV.", "If the real crystal has a gap, even HSE06 may leave it too narrow or closed, since the structure was relaxed without one, which can move the bonds that set it.", "The undoped crystal's own electrons and holes change the coefficient by 10 μV/K or more up to 10²⁰ per cm³ at 300 K, up to 10²¹ at 600 K and up to 10²¹ at 900 K, and the second set's often at heavier doping and lower temperature too. Those values hang on the overlap, and on giving electrons and holes the same relaxation time.", "The undoped values hang on the overlap, and the coefficient above all on the assumption that electrons and holes have the same relaxation time.", "The highest power factor is sought among the dopings of 10¹⁷ to 10²¹ per cm³ that give the coefficient the carriers' own sign, and leave the Fermi level within 0.5 eV of the overlap. At 300, 600 and 900 K its coefficient is under 100 μV/K in size, so the carriers' own conduction of heat would leave a poor thermoelectric."]}, "run_times": {"this_property": ["r²SCAN+SOC single point with band energies, 15 runs (18 atoms, 308 k-points): from 27 s (bands at 4 k-points) to 63 s (bands at 89 k-points) on 16 vCPUs (AMD EPYC), summing to 12 min.", "Gaussian-process model of a hybrid's correction to the bands, 4 runs: 2 s each on 4 vCPUs (Intel Xeon), summing to 8 s.", "HSE06+SOC single point with band energies, 4 runs (18 atoms, 30 k-points, light settings): from 8.3 min (bands at 9 k-points) to 12 min (bands at 12 k-points) on 16 vCPUs (AMD EPYC), summing to 40 min.", "BoltzTraP2, band interpolation and Boltzmann transport (18 atoms, 26 bands, 823 irreducible k-points): 26 s on 4 vCPUs (Intel Xeon).", "BoltzTraP2, band interpolation and search for valleys (18 atoms, 26 bands, 823 irreducible k-points): 19 s on 4 vCPUs (Intel Xeon).", "Together these used 14 vCPU-hours."]}}